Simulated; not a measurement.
{"series": "Core levels after adsorption of MoO2Cl2 on the close-packed faces of bare metals", "what_changes": "the metal", "about": "These values are gathered from the members' own records, and the series may have further members that aren't given here. A pair of members is compared in the methods that have both. The methods disagree on it if two put it in opposite orders, each by more than any stated margin, and it's otherwise too close to tell if one is within that margin. Signs are counted likewise. A percentage is null where the mean size is within the margin. Agreement between methods doesn't show that they're right.", "quantities": [{"quantity": "Mo 3d5/2 binding energy from the Fermi level, in eV", "methods_and_checks": ["Plane-wave PAW DFT in VASP 6.6.1, as the difference of total energies with and without a core hole, corrected on a surface for the hole's periodic images. Each functional takes the same structure, which r²SCAN+rVV10 in our DFT code relaxed, mostly from a learned potential's proposal. Each element's binding energies are tied to one measured line, so the functionals' agreement on their size shows little, and it's their changes between members that test them. The runs have a frozen core, and on our test molecules r²SCAN's 2p shifts of Al, Si, P and S were on average 6 to 7% larger than all-electron PySCF's, by up to 0.6 eV, and some metals' were off by as large a share or more. A small shift whose initial- and final-state parts nearly cancel can be off by a larger one. A member with unlike atoms of an element gives the sort that its note names. Unless the quantity names an element, that atom can be of another element from one member to the next, as the one that binds comes first. Outside metals each face has its own zero, its vacuum level, so a change of binding energy between faces includes that of their potentials, and spectra wouldn't show it as it stands. Members can differ in their site and coverage, and their own records have the known errors."], "members": [{"member": "bare Al(111)", "note": "3d5/2 of Mo in MoO2Cl2, bonded to 2 O and 2 Cl, and to 2 Al of the surface; its own record has a doubt; its sort is unchecked against measurements", "r²SCAN": 228.56, "RPBE": 228.5, "PBEsol": 228.49}, {"member": "bare Co(0001)", "note": "3d5/2 of Mo in MoO2Cl2, bonded to 2 O and 2 Cl, and to Co of the surface; its own record has a doubt; its sort is unchecked against measurements", "r²SCAN": 229.27, "RPBE": 229.2, "PBEsol": 229.2}, {"member": "bare Cu(111)", "note": "3d5/2 of Mo in MoO2Cl2, bonded to 2 O and 2 Cl, and to 2 Cu of the surface; its own record has a doubt; its sort is unchecked against measurements", "r²SCAN": 229.57, "RPBE": 229.39, "PBEsol": 229.38}, {"member": "bare Mo(110)", "note": "3d5/2 of Mo in MoO2Cl2, bonded to 2 O and 2 Cl, and to 2 Mo of the surface; its own record has a doubt; its sort is unchecked against measurements", "r²SCAN": 228.24, "RPBE": 228.21, "PBEsol": 228.22}, {"member": "bare Ru(0001)", "note": "3d5/2 of Mo in MoO2Cl2, bonded to 2 O and 2 Cl, and to Ru of the surface; its own record has a doubt; its sort is unchecked against measurements", "r²SCAN": 229.06, "RPBE": 228.92, "PBEsol": 228.9}, {"member": "bare Rh(111)", "note": "3d5/2 of Mo in MoO2Cl2, bonded to 2 O and 2 Cl, and to 2 Rh of the surface; its own record has a doubt; its sort is unchecked against measurements", "r²SCAN": 229.6, "RPBE": 229.43, "PBEsol": 229.4}, {"member": "bare Pd(111)", "note": "3d5/2 of Mo in MoO2Cl2, bonded to 2 O and 2 Cl, and to Pd of the surface; its sort is unchecked against measurements", "r²SCAN": 229.74, "RPBE": 229.56, "PBEsol": 229.52}, {"member": "bare W(110)", "note": "3d5/2 of Mo in MoO2Cl2, bonded to 2 O and 2 Cl, and to 2 W of the surface; its own record has a doubt; its sort is unchecked against measurements", "r²SCAN": 228.17, "RPBE": 228.11, "PBEsol": 228.13}, {"member": "bare Ir(111)", "note": "3d5/2 of Mo in MoO2Cl2, bonded to 2 O and 2 Cl, and to 2 Ir of the surface; its own record has a doubt; its sort is unchecked against measurements", "r²SCAN": 229.61, "RPBE": 229.43, "PBEsol": 229.39}, {"member": "bare Pt(111)", "note": "3d5/2 of Mo in MoO2Cl2, bonded to 2 O and 2 Cl, and to 2 Pt of the surface; its own record has a doubt; its sort is unchecked against measurements", "r²SCAN": 229.83, "RPBE": 229.62, "PBEsol": 229.57}], "agreement": {"margin": 0.1, "all methods": {"on_each_member's_sign": {"agree": 10, "disagree": 0}, "on_each_pair's_order": {"agree": 40, "disagree": 0, "too_close_to_tell": 5}}, "RPBE against r²SCAN": {"on_each_member's_sign": {"agree": 10, "disagree": 0}, "on_each_pair's_order": {"agree": 40, "disagree": 0, "too_close_to_tell": 5}, "mean_difference": -0.128, "mean_absolute_difference_as_percent_of_the_mean_size": 0.1, "mean_absolute_difference_in_changes_between_members_as_percent_of_their_mean_size": 10.5}, "PBEsol against r²SCAN": {"on_each_member's_sign": {"agree": 10, "disagree": 0}, "on_each_pair's_order": {"agree": 40, "disagree": 0, "too_close_to_tell": 5}, "mean_difference": -0.145, "mean_absolute_difference_as_percent_of_the_mean_size": 0.1, "mean_absolute_difference_in_changes_between_members_as_percent_of_their_mean_size": 14.1}}}, {"quantity": "shift from free MoO2Cl2's Mo bonded to 2 O and 2 Cl, in eV", "methods_and_checks": ["Plane-wave PAW DFT in VASP 6.6.1, as the difference of total energies with and without a core hole, corrected on a surface for the hole's periodic images. Each functional takes the same structure, which r²SCAN+rVV10 in our DFT code relaxed, mostly from a learned potential's proposal. Each element's binding energies are tied to one measured line, so the functionals' agreement on their size shows little, and it's their changes between members that test them. The runs have a frozen core, and on our test molecules r²SCAN's 2p shifts of Al, Si, P and S were on average 6 to 7% larger than all-electron PySCF's, by up to 0.6 eV, and some metals' were off by as large a share or more. A small shift whose initial- and final-state parts nearly cancel can be off by a larger one. A member with unlike atoms of an element gives the sort that its note names. Unless the quantity names an element, that atom can be of another element from one member to the next, as the one that binds comes first. Outside metals each face has its own zero, its vacuum level, so a change of binding energy between faces includes that of their potentials, and spectra wouldn't show it as it stands. Members can differ in their site and coverage, and their own records have the known errors."], "members": [{"member": "bare Al(111)", "note": "3d5/2 of Mo in MoO2Cl2, bonded to 2 O and 2 Cl, and to 2 Al of the surface; counted from free MoO2Cl2's Mo bonded to 2 O and 2 Cl; its own record has a doubt; its sort is unchecked against measurements", "r²SCAN": -6.98, "RPBE": -6.69, "PBEsol": -6.56}, {"member": "bare Co(0001)", "note": "3d5/2 of Mo in MoO2Cl2, bonded to 2 O and 2 Cl, and to Co of the surface; counted from free MoO2Cl2's Mo bonded to 2 O and 2 Cl; its own record has a doubt; its sort is unchecked against measurements", "r²SCAN": -5.33, "RPBE": -5.17, "PBEsol": -4.84}, {"member": "bare Cu(111)", "note": "3d5/2 of Mo in MoO2Cl2, bonded to 2 O and 2 Cl, and to 2 Cu of the surface; counted from free MoO2Cl2's Mo bonded to 2 O and 2 Cl; its own record has a doubt; its sort is unchecked against measurements", "r²SCAN": -5.19, "RPBE": -5.15, "PBEsol": -4.84}, {"member": "bare Mo(110)", "note": "3d5/2 of Mo in MoO2Cl2, bonded to 2 O and 2 Cl, and to 2 Mo of the surface; counted from free MoO2Cl2's Mo bonded to 2 O and 2 Cl; its own record has a doubt; its sort is unchecked against measurements", "r²SCAN": -6.74, "RPBE": -6.5, "PBEsol": -6.18}, {"member": "bare Ru(0001)", "note": "3d5/2 of Mo in MoO2Cl2, bonded to 2 O and 2 Cl, and to Ru of the surface; counted from free MoO2Cl2's Mo bonded to 2 O and 2 Cl; its own record has a doubt; its sort is unchecked against measurements", "r²SCAN": -5.5, "RPBE": -5.36, "PBEsol": -5.07}, {"member": "bare Rh(111)", "note": "3d5/2 of Mo in MoO2Cl2, bonded to 2 O and 2 Cl, and to 2 Rh of the surface; counted from free MoO2Cl2's Mo bonded to 2 O and 2 Cl; its own record has a doubt; its sort is unchecked against measurements", "r²SCAN": -4.88, "RPBE": -4.75, "PBEsol": -4.46}, {"member": "bare Pd(111)", "note": "3d5/2 of Mo in MoO2Cl2, bonded to 2 O and 2 Cl, and to Pd of the surface; counted from free MoO2Cl2's Mo bonded to 2 O and 2 Cl; its sort is unchecked against measurements", "r²SCAN": -4.59, "RPBE": -4.52, "PBEsol": -4.22}, {"member": "bare W(110)", "note": "3d5/2 of Mo in MoO2Cl2, bonded to 2 O and 2 Cl, and to 2 W of the surface; counted from free MoO2Cl2's Mo bonded to 2 O and 2 Cl; its own record has a doubt; its sort is unchecked against measurements", "r²SCAN": -6.52, "RPBE": -6.36, "PBEsol": -6.1}, {"member": "bare Ir(111)", "note": "3d5/2 of Mo in MoO2Cl2, bonded to 2 O and 2 Cl, and to 2 Ir of the surface; counted from free MoO2Cl2's Mo bonded to 2 O and 2 Cl; its own record has a doubt; its sort is unchecked against measurements", "r²SCAN": -4.44, "RPBE": -4.37, "PBEsol": -4.11}, {"member": "bare Pt(111)", "note": "3d5/2 of Mo in MoO2Cl2, bonded to 2 O and 2 Cl, and to 2 Pt of the surface; counted from free MoO2Cl2's Mo bonded to 2 O and 2 Cl; its own record has a doubt; its sort is unchecked against measurements", "r²SCAN": -4.0, "RPBE": -3.99, "PBEsol": -3.73}], "agreement": {"margin": 0.1, "all methods": {"on_each_member's_sign": {"agree": 10, "disagree": 0}, "on_each_pair's_order": {"agree": 43, "disagree": 0, "too_close_to_tell": 2}}, "RPBE against r²SCAN": {"on_each_member's_sign": {"agree": 10, "disagree": 0}, "on_each_pair's_order": {"agree": 44, "disagree": 0, "too_close_to_tell": 1}, "mean_difference": 0.131, "mean_absolute_difference_as_percent_of_the_mean_size": 2.4, "mean_absolute_difference_in_changes_between_members_as_percent_of_their_mean_size": 8.5}, "PBEsol against r²SCAN": {"on_each_member's_sign": {"agree": 10, "disagree": 0}, "on_each_pair's_order": {"agree": 43, "disagree": 0, "too_close_to_tell": 2}, "mean_difference": 0.406, "mean_absolute_difference_as_percent_of_the_mean_size": 7.5, "mean_absolute_difference_in_changes_between_members_as_percent_of_their_mean_size": 7.8}}}, {"quantity": "Cl 2p3/2 binding energy from the Fermi level, in eV", "methods_and_checks": ["Plane-wave PAW DFT in VASP 6.6.1, as the difference of total energies with and without a core hole, corrected on a surface for the hole's periodic images. Each functional takes the same structure, which r²SCAN+rVV10 in our DFT code relaxed, mostly from a learned potential's proposal. Each element's binding energies are tied to one measured line, so the functionals' agreement on their size shows little, and it's their changes between members that test them. The runs have a frozen core, and on our test molecules r²SCAN's 2p shifts of Al, Si, P and S were on average 6 to 7% larger than all-electron PySCF's, by up to 0.6 eV, and some metals' were off by as large a share or more. A small shift whose initial- and final-state parts nearly cancel can be off by a larger one. A member with unlike atoms of an element gives the sort that its note names. Unless the quantity names an element, that atom can be of another element from one member to the next, as the one that binds comes first. Outside metals each face has its own zero, its vacuum level, so a change of binding energy between faces includes that of their potentials, and spectra wouldn't show it as it stands. Members can differ in their site and coverage, and their own records have the known errors."], "members": [{"member": "bare Al(111)", "note": "2p3/2 of Cl in MoO2Cl2, bonded to Mo, and to Al of the surface; its own record has a doubt; its sort is unchecked against measurements", "r²SCAN": 198.57, "RPBE": 198.59, "PBEsol": 198.66}, {"member": "bare Co(0001)", "note": "2p3/2 of Cl in MoO2Cl2, bonded to Mo, and to 2 Co of the surface; its own record has a doubt; its sort is unchecked against measurements", "r²SCAN": 198.7, "RPBE": 198.71, "PBEsol": 198.74}, {"member": "bare Cu(111)", "note": "2p3/2 of Cl in MoO2Cl2, bonded to Mo, and to 2 Cu of the surface; its own record has a doubt; its sort is unchecked against measurements", "r²SCAN": 198.18, "RPBE": 198.23, "PBEsol": 198.26}, {"member": "bare Mo(110)", "note": "2p3/2 of Cl in MoO2Cl2, bonded to Mo, and to 2 Mo of the surface; its own record has a doubt; its sort is unchecked against measurements", "r²SCAN": 199.25, "RPBE": 199.28, "PBEsol": 199.31}, {"member": "bare Ru(0001)", "note": "2p3/2 of Cl in MoO2Cl2, bonded to Mo, and to 2 Ru of the surface; its own record has a doubt; its sort is unchecked against measurements", "r²SCAN": 198.74, "RPBE": 198.78, "PBEsol": 198.84}, {"member": "bare Rh(111)", "note": "2p3/2 of Cl in MoO2Cl2, bonded to Mo, and to 2 Rh of the surface; its own record has a doubt; its sort is unchecked against measurements", "r²SCAN": 198.46, "RPBE": 198.53, "PBEsol": 198.58}, {"member": "bare Pd(111)", "note": "2p3/2 of Cl in MoO2Cl2, bonded to Mo, and to 3 Pd of the surface; its sort is unchecked against measurements", "r²SCAN": 198.21, "RPBE": 198.26, "PBEsol": 198.3}, {"member": "bare W(110)", "note": "2p3/2 of Cl in MoO2Cl2, bonded to Mo, and to 2 W of the surface; its own record has a doubt; its sort is unchecked against measurements", "r²SCAN": 199.05, "RPBE": 199.09, "PBEsol": 199.13}, {"member": "bare Ir(111)", "note": "2p3/2 of Cl in MoO2Cl2, bonded to Mo, and to Ir of the surface; the mean of 1 at 197.64 and 1 at 198.47 in r²SCAN; its own record has a doubt; its sort is unchecked against measurements", "r²SCAN": 198.06, "RPBE": 198.14, "PBEsol": 198.18}, {"member": "bare Pt(111)", "note": "2p3/2 of Cl in MoO2Cl2, bonded to Mo, and to Pt of the surface; the mean of 1 at 197.43 and 1 at 198.15 in r²SCAN; its own record has a doubt; its sort is unchecked against measurements", "r²SCAN": 197.79, "RPBE": 197.87, "PBEsol": 197.9}], "agreement": {"margin": 0.1, "all methods": {"on_each_member's_sign": {"agree": 10, "disagree": 0}, "on_each_pair's_order": {"agree": 40, "disagree": 0, "too_close_to_tell": 5}}, "RPBE against r²SCAN": {"on_each_member's_sign": {"agree": 10, "disagree": 0}, "on_each_pair's_order": {"agree": 41, "disagree": 0, "too_close_to_tell": 4}, "mean_difference": 0.047, "mean_absolute_difference_as_percent_of_the_mean_size": 0.0, "mean_absolute_difference_in_changes_between_members_as_percent_of_their_mean_size": 5.3}, "PBEsol against r²SCAN": {"on_each_member's_sign": {"agree": 10, "disagree": 0}, "on_each_pair's_order": {"agree": 40, "disagree": 0, "too_close_to_tell": 5}, "mean_difference": 0.089, "mean_absolute_difference_as_percent_of_the_mean_size": 0.0, "mean_absolute_difference_in_changes_between_members_as_percent_of_their_mean_size": 5.5}}}, {"quantity": "shift from free MoO2Cl2's Cl bonded to Mo, in eV", "methods_and_checks": ["Plane-wave PAW DFT in VASP 6.6.1, as the difference of total energies with and without a core hole, corrected on a surface for the hole's periodic images. Each functional takes the same structure, which r²SCAN+rVV10 in our DFT code relaxed, mostly from a learned potential's proposal. Each element's binding energies are tied to one measured line, so the functionals' agreement on their size shows little, and it's their changes between members that test them. The runs have a frozen core, and on our test molecules r²SCAN's 2p shifts of Al, Si, P and S were on average 6 to 7% larger than all-electron PySCF's, by up to 0.6 eV, and some metals' were off by as large a share or more. A small shift whose initial- and final-state parts nearly cancel can be off by a larger one. A member with unlike atoms of an element gives the sort that its note names. Unless the quantity names an element, that atom can be of another element from one member to the next, as the one that binds comes first. Outside metals each face has its own zero, its vacuum level, so a change of binding energy between faces includes that of their potentials, and spectra wouldn't show it as it stands. Members can differ in their site and coverage, and their own records have the known errors."], "members": [{"member": "bare Al(111)", "note": "2p3/2 of Cl in MoO2Cl2, bonded to Mo, and to Al of the surface; counted from free MoO2Cl2's Cl bonded to Mo; its own record has a doubt; its sort is unchecked against measurements", "r²SCAN": -3.9, "RPBE": -3.87, "PBEsol": -3.81}, {"member": "bare Co(0001)", "note": "2p3/2 of Cl in MoO2Cl2, bonded to Mo, and to 2 Co of the surface; counted from free MoO2Cl2's Cl bonded to Mo; its own record has a doubt; its sort is unchecked against measurements", "r²SCAN": -2.83, "RPBE": -2.94, "PBEsol": -2.72}, {"member": "bare Cu(111)", "note": "2p3/2 of Cl in MoO2Cl2, bonded to Mo, and to 2 Cu of the surface; counted from free MoO2Cl2's Cl bonded to Mo; its own record has a doubt; its sort is unchecked against measurements", "r²SCAN": -3.51, "RPBE": -3.58, "PBEsol": -3.39}, {"member": "bare Mo(110)", "note": "2p3/2 of Cl in MoO2Cl2, bonded to Mo, and to 2 Mo of the surface; counted from free MoO2Cl2's Cl bonded to Mo; its own record has a doubt; its sort is unchecked against measurements", "r²SCAN": -2.66, "RPBE": -2.7, "PBEsol": -2.52}, {"member": "bare Ru(0001)", "note": "2p3/2 of Cl in MoO2Cl2, bonded to Mo, and to 2 Ru of the surface; counted from free MoO2Cl2's Cl bonded to Mo; its own record has a doubt; its sort is unchecked against measurements", "r²SCAN": -2.76, "RPBE": -2.78, "PBEsol": -2.56}, {"member": "bare Rh(111)", "note": "2p3/2 of Cl in MoO2Cl2, bonded to Mo, and to 2 Rh of the surface; counted from free MoO2Cl2's Cl bonded to Mo; its own record has a doubt; its sort is unchecked against measurements", "r²SCAN": -2.95, "RPBE": -2.93, "PBEsol": -2.7}, {"member": "bare Pd(111)", "note": "2p3/2 of Cl in MoO2Cl2, bonded to Mo, and to 3 Pd of the surface; counted from free MoO2Cl2's Cl bonded to Mo; its sort is unchecked against measurements", "r²SCAN": -3.06, "RPBE": -3.09, "PBEsol": -2.87}, {"member": "bare W(110)", "note": "2p3/2 of Cl in MoO2Cl2, bonded to Mo, and to 2 W of the surface; counted from free MoO2Cl2's Cl bonded to Mo; its own record has a doubt; its sort is unchecked against measurements", "r²SCAN": -2.58, "RPBE": -2.65, "PBEsol": -2.52}, {"member": "bare Ir(111)", "note": "2p3/2 of Cl in MoO2Cl2, bonded to Mo, and to Ir of the surface; the mean of 1 at -3.34 and 1 at -2.51 in r²SCAN; counted from free MoO2Cl2's Cl bonded to Mo; its own record has a doubt; its sort is unchecked against measurements", "r²SCAN": -2.93, "RPBE": -2.93, "PBEsol": -2.75}, {"member": "bare Pt(111)", "note": "2p3/2 of Cl in MoO2Cl2, bonded to Mo, and to Pt of the surface; the mean of 1 at -3.33 and 1 at -2.61 in r²SCAN; counted from free MoO2Cl2's Cl bonded to Mo; its own record has a doubt; its sort is unchecked against measurements", "r²SCAN": -2.97, "RPBE": -3.03, "PBEsol": -2.83}], "agreement": {"margin": 0.1, "all methods": {"on_each_member's_sign": {"agree": 10, "disagree": 0}, "on_each_pair's_order": {"agree": 34, "disagree": 0, "too_close_to_tell": 11}}, "RPBE against r²SCAN": {"on_each_member's_sign": {"agree": 10, "disagree": 0}, "on_each_pair's_order": {"agree": 35, "disagree": 0, "too_close_to_tell": 10}, "mean_difference": -0.035, "mean_absolute_difference_as_percent_of_the_mean_size": 1.5, "mean_absolute_difference_in_changes_between_members_as_percent_of_their_mean_size": 12.0}, "PBEsol against r²SCAN": {"on_each_member's_sign": {"agree": 10, "disagree": 0}, "on_each_pair's_order": {"agree": 35, "disagree": 0, "too_close_to_tell": 10}, "mean_difference": 0.148, "mean_absolute_difference_as_percent_of_the_mean_size": 4.9, "mean_absolute_difference_in_changes_between_members_as_percent_of_their_mean_size": 15.5}}}, {"quantity": "O 1s binding energy from the Fermi level, in eV", "methods_and_checks": ["Plane-wave PAW DFT in VASP 6.6.1, as the difference of total energies with and without a core hole, corrected on a surface for the hole's periodic images. Each functional takes the same structure, which r²SCAN+rVV10 in our DFT code relaxed, mostly from a learned potential's proposal. Each element's binding energies are tied to one measured line, so the functionals' agreement on their size shows little, and it's their changes between members that test them. The runs have a frozen core, and on our test molecules r²SCAN's 2p shifts of Al, Si, P and S were on average 6 to 7% larger than all-electron PySCF's, by up to 0.6 eV, and some metals' were off by as large a share or more. A small shift whose initial- and final-state parts nearly cancel can be off by a larger one. A member with unlike atoms of an element gives the sort that its note names. Unless the quantity names an element, that atom can be of another element from one member to the next, as the one that binds comes first. Outside metals each face has its own zero, its vacuum level, so a change of binding energy between faces includes that of their potentials, and spectra wouldn't show it as it stands. Members can differ in their site and coverage, and their own records have the known errors."], "members": [{"member": "bare Al(111)", "note": "1s of O in MoO2Cl2, bonded to Mo, and to Al of the surface; its own record has a doubt; its sort is unchecked against measurements", "r²SCAN": 529.44, "RPBE": 529.53, "PBEsol": 529.74}, {"member": "bare Co(0001)", "note": "1s of O in MoO2Cl2, bonded to Mo, and to 3 Co of the surface; its own record has a doubt; its sort is unchecked against measurements", "r²SCAN": 530.42, "RPBE": 530.53, "PBEsol": 530.76}, {"member": "bare Cu(111)", "note": "1s of O in MoO2Cl2, bonded to Mo, and to 2 Cu of the surface; its own record has a doubt; its sort is unchecked against measurements", "r²SCAN": 530.18, "RPBE": 530.21, "PBEsol": 530.41}, {"member": "bare Mo(110)", "note": "1s of O in MoO2Cl2, bonded to Mo, and to Mo of the surface; its own record has a doubt; its sort is unchecked against measurements", "r²SCAN": 529.75, "RPBE": 529.82, "PBEsol": 530.01}, {"member": "bare Ru(0001)", "note": "1s of O in MoO2Cl2, bonded to Mo, and to Ru of the surface; its own record has a doubt; its sort is unchecked against measurements", "r²SCAN": 529.79, "RPBE": 529.86, "PBEsol": 530.04}, {"member": "bare Rh(111)", "note": "1s of O in MoO2Cl2, bonded to Mo, and to 2 Rh of the surface; its own record has a doubt; its sort is unchecked against measurements", "r²SCAN": 530.07, "RPBE": 530.15, "PBEsol": 530.36}, {"member": "bare Pd(111)", "note": "1s of O in MoO2Cl2, bonded to Mo, and to Pd of the surface; its sort is unchecked against measurements", "r²SCAN": 530.02, "RPBE": 530.03, "PBEsol": 530.18}, {"member": "bare W(110)", "note": "1s of O in MoO2Cl2, bonded to Mo, and to 3 W of the surface; its own record has a doubt; its sort is unchecked against measurements", "r²SCAN": 531.07, "RPBE": 531.14, "PBEsol": 531.36}, {"member": "bare Ir(111)", "note": "1s of O in MoO2Cl2, bonded to Mo, and to Ir of the surface; its own record has a doubt; its sort is unchecked against measurements", "r²SCAN": 529.64, "RPBE": 529.72, "PBEsol": 529.9}, {"member": "bare Pt(111)", "note": "1s of O in MoO2Cl2, bonded to Mo, and to Pt of the surface; its own record has a doubt; its sort is unchecked against measurements", "r²SCAN": 529.77, "RPBE": 529.83, "PBEsol": 530.0}], "agreement": {"margin": 0.1, "all methods": {"on_each_member's_sign": {"agree": 10, "disagree": 0}, "on_each_pair's_order": {"agree": 38, "disagree": 0, "too_close_to_tell": 7}}, "RPBE against r²SCAN": {"on_each_member's_sign": {"agree": 10, "disagree": 0}, "on_each_pair's_order": {"agree": 39, "disagree": 0, "too_close_to_tell": 6}, "mean_difference": 0.067, "mean_absolute_difference_as_percent_of_the_mean_size": 0.0, "mean_absolute_difference_in_changes_between_members_as_percent_of_their_mean_size": 6.2}, "PBEsol against r²SCAN": {"on_each_member's_sign": {"agree": 10, "disagree": 0}, "on_each_pair's_order": {"agree": 39, "disagree": 0, "too_close_to_tell": 6}, "mean_difference": 0.261, "mean_absolute_difference_as_percent_of_the_mean_size": 0.0, "mean_absolute_difference_in_changes_between_members_as_percent_of_their_mean_size": 10.8}}}, {"quantity": "shift from free MoO2Cl2's O bonded to Mo, in eV", "methods_and_checks": ["Plane-wave PAW DFT in VASP 6.6.1, as the difference of total energies with and without a core hole, corrected on a surface for the hole's periodic images. Each functional takes the same structure, which r²SCAN+rVV10 in our DFT code relaxed, mostly from a learned potential's proposal. Each element's binding energies are tied to one measured line, so the functionals' agreement on their size shows little, and it's their changes between members that test them. The runs have a frozen core, and on our test molecules r²SCAN's 2p shifts of Al, Si, P and S were on average 6 to 7% larger than all-electron PySCF's, by up to 0.6 eV, and some metals' were off by as large a share or more. A small shift whose initial- and final-state parts nearly cancel can be off by a larger one. A member with unlike atoms of an element gives the sort that its note names. Unless the quantity names an element, that atom can be of another element from one member to the next, as the one that binds comes first. Outside metals each face has its own zero, its vacuum level, so a change of binding energy between faces includes that of their potentials, and spectra wouldn't show it as it stands. Members can differ in their site and coverage, and their own records have the known errors."], "members": [{"member": "bare Al(111)", "note": "1s of O in MoO2Cl2, bonded to Mo, and to Al of the surface; counted from free MoO2Cl2's O bonded to Mo; its own record has a doubt; its sort is unchecked against measurements", "r²SCAN": -4.88, "RPBE": -4.76, "PBEsol": -4.63}, {"member": "bare Co(0001)", "note": "1s of O in MoO2Cl2, bonded to Mo, and to 3 Co of the surface; counted from free MoO2Cl2's O bonded to Mo; its own record has a doubt; its sort is unchecked against measurements", "r²SCAN": -2.96, "RPBE": -2.93, "PBEsol": -2.6}, {"member": "bare Cu(111)", "note": "1s of O in MoO2Cl2, bonded to Mo, and to 2 Cu of the surface; counted from free MoO2Cl2's O bonded to Mo; its own record has a doubt; its sort is unchecked against measurements", "r²SCAN": -3.36, "RPBE": -3.43, "PBEsol": -3.14}, {"member": "bare Mo(110)", "note": "1s of O in MoO2Cl2, bonded to Mo, and to Mo of the surface; counted from free MoO2Cl2's O bonded to Mo; its own record has a doubt; its sort is unchecked against measurements", "r²SCAN": -4.01, "RPBE": -3.99, "PBEsol": -3.72}, {"member": "bare Ru(0001)", "note": "1s of O in MoO2Cl2, bonded to Mo, and to Ru of the surface; counted from free MoO2Cl2's O bonded to Mo; its own record has a doubt; its sort is unchecked against measurements", "r²SCAN": -3.55, "RPBE": -3.52, "PBEsol": -3.25}, {"member": "bare Rh(111)", "note": "1s of O in MoO2Cl2, bonded to Mo, and to 2 Rh of the surface; counted from free MoO2Cl2's O bonded to Mo; its own record has a doubt; its sort is unchecked against measurements", "r²SCAN": -3.18, "RPBE": -3.13, "PBEsol": -2.82}, {"member": "bare Pd(111)", "note": "1s of O in MoO2Cl2, bonded to Mo, and to Pd of the surface; counted from free MoO2Cl2's O bonded to Mo; its sort is unchecked against measurements", "r²SCAN": -3.1, "RPBE": -3.14, "PBEsol": -2.88}, {"member": "bare W(110)", "note": "1s of O in MoO2Cl2, bonded to Mo, and to 3 W of the surface; counted from free MoO2Cl2's O bonded to Mo; its own record has a doubt; its sort is unchecked against measurements", "r²SCAN": -2.4, "RPBE": -2.43, "PBEsol": -2.19}, {"member": "bare Ir(111)", "note": "1s of O in MoO2Cl2, bonded to Mo, and to Ir of the surface; counted from free MoO2Cl2's O bonded to Mo; its own record has a doubt; its sort is unchecked against measurements", "r²SCAN": -3.2, "RPBE": -3.18, "PBEsol": -2.92}, {"member": "bare Pt(111)", "note": "1s of O in MoO2Cl2, bonded to Mo, and to Pt of the surface; counted from free MoO2Cl2's O bonded to Mo; its own record has a doubt; its sort is unchecked against measurements", "r²SCAN": -2.83, "RPBE": -2.89, "PBEsol": -2.63}], "agreement": {"margin": 0.1, "all methods": {"on_each_member's_sign": {"agree": 10, "disagree": 0}, "on_each_pair's_order": {"agree": 40, "disagree": 0, "too_close_to_tell": 5}}, "RPBE against r²SCAN": {"on_each_member's_sign": {"agree": 10, "disagree": 0}, "on_each_pair's_order": {"agree": 40, "disagree": 0, "too_close_to_tell": 5}, "mean_difference": 0.007, "mean_absolute_difference_as_percent_of_the_mean_size": 1.4, "mean_absolute_difference_in_changes_between_members_as_percent_of_their_mean_size": 8.8}, "PBEsol against r²SCAN": {"on_each_member's_sign": {"agree": 10, "disagree": 0}, "on_each_pair's_order": {"agree": 41, "disagree": 0, "too_close_to_tell": 4}, "mean_difference": 0.269, "mean_absolute_difference_as_percent_of_the_mean_size": 8.0, "mean_absolute_difference_in_changes_between_members_as_percent_of_their_mean_size": 9.1}}}, {"quantity": "shift from the substrate's own line, of a surface atom that the species has changed, in eV", "methods_and_checks": ["Plane-wave PAW DFT in VASP 6.6.1, as the difference of total energies with and without a core hole, corrected on a surface for the hole's periodic images. Each functional takes the same structure, which r²SCAN+rVV10 in our DFT code relaxed, mostly from a learned potential's proposal. Each element's binding energies are tied to one measured line, so the functionals' agreement on their size shows little, and it's their changes between members that test them. The runs have a frozen core, and on our test molecules r²SCAN's 2p shifts of Al, Si, P and S were on average 6 to 7% larger than all-electron PySCF's, by up to 0.6 eV, and some metals' were off by as large a share or more. A small shift whose initial- and final-state parts nearly cancel can be off by a larger one. A member with unlike atoms of an element gives the sort that its note names. Unless the quantity names an element, that atom can be of another element from one member to the next, as the one that binds comes first. Outside metals each face has its own zero, its vacuum level, so a change of binding energy between faces includes that of their potentials, and spectra wouldn't show it as it stands. Members can differ in their site and coverage, and their own records have the known errors."], "members": [{"member": "bare Al(111)", "note": "2p3/2 of surface Al bonded to 7 Al, and to O of the species; its own record has a doubt; its sort is unchecked against measurements", "r²SCAN": 0.1, "RPBE": 0.13, "PBEsol": 0.12}, {"member": "bare Co(0001)", "note": "2p3/2 of surface Co bonded to 9 Co, and to O of the species; its own record has a doubt; its sort is unchecked against measurements", "r²SCAN": -0.09, "RPBE": -0.17, "PBEsol": -0.18}, {"member": "bare Cu(111)", "note": "2p3/2 of surface Cu bonded to 9 Cu, and to O of the species; its own record has a doubt; its sort is unchecked against measurements", "r²SCAN": -0.24, "RPBE": -0.25, "PBEsol": -0.25}, {"member": "bare Mo(110)", "note": "3d5/2 of surface Mo bonded to 10 Mo, and to O of the species; its own record has a doubt; its sort is unchecked against measurements", "r²SCAN": 0.41, "RPBE": 0.35, "PBEsol": 0.35}, {"member": "bare Ru(0001)", "note": "3d5/2 of surface Ru bonded to 9 Ru, and to O of the species; its own record has a doubt; its sort is unchecked against measurements", "r²SCAN": -0.09, "RPBE": -0.08, "PBEsol": -0.06}, {"member": "bare Rh(111)", "note": "3d5/2 of surface Rh bonded to 9 Rh, and to O of the species; its own record has a doubt; its sort is unchecked against measurements", "r²SCAN": -0.23, "RPBE": -0.24, "PBEsol": -0.24}, {"member": "bare Pd(111)", "note": "3d5/2 of surface Pd bonded to 9 Pd, and to O of the species; its sort is unchecked against measurements", "r²SCAN": 0.0, "RPBE": -0.03, "PBEsol": -0.03}, {"member": "bare W(110)", "note": "4f7/2 of surface W bonded to 10 W, and to 2 O and Mo of the species; its own record has a doubt; its sort is unchecked against measurements", "r²SCAN": 0.23, "RPBE": 0.22, "PBEsol": 0.22}, {"member": "bare Ir(111)", "note": "4f7/2 of surface Ir bonded to 9 Ir, and to O of the species; its own record has a doubt; its sort is unchecked against measurements", "r²SCAN": -0.05, "RPBE": -0.05, "PBEsol": -0.04}, {"member": "bare Pt(111)", "note": "4f7/2 of surface Pt bonded to 9 Pt, and to O of the species; its own record has a doubt; its sort is unchecked against measurements", "r²SCAN": 0.17, "RPBE": 0.12, "PBEsol": 0.12}], "agreement": {"margin": 0.1, "all methods": {"on_each_member's_sign": {"agree": 5, "disagree": 0, "too_close_to_tell": 5}, "on_each_pair's_order": {"agree": 32, "disagree": 0, "too_close_to_tell": 13}}, "RPBE against r²SCAN": {"on_each_member's_sign": {"agree": 5, "disagree": 0, "too_close_to_tell": 5}, "on_each_pair's_order": {"agree": 32, "disagree": 0, "too_close_to_tell": 13}, "mean_difference": -0.021, "mean_absolute_difference_as_percent_of_the_mean_size": 18.0, "mean_absolute_difference_in_changes_between_members_as_percent_of_their_mean_size": 16.3}, "PBEsol against r²SCAN": {"on_each_member's_sign": {"agree": 5, "disagree": 0, "too_close_to_tell": 5}, "on_each_pair's_order": {"agree": 32, "disagree": 0, "too_close_to_tell": 13}, "mean_difference": -0.02, "mean_absolute_difference_as_percent_of_the_mean_size": 19.9, "mean_absolute_difference_in_changes_between_members_as_percent_of_their_mean_size": 18.2}}}]}